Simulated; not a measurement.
{"formula": "YSc3Fe", "space_group": "Pm-3m", "property": "magnetocrystalline anisotropy and orbital moments", "method": {"name": "r²SCAN with spin–orbit coupling, by second variation with a local stand-in for r²SCAN's exchange–correlation kernel in the spins' response", "program": "dft", "known_error": "We haven't tested its orbital moments against measurements."}, "notes": ["Orbital moments are means over a site's atoms, within atomic spheres, in second variation, and positive where parallel to the atom's spin.", "The finest k-mesh has 500 points, with 76 empty bands and a smearing of 0.1 eV.", "The remaining notes are on the crystal's structure and ground state.", "r²SCAN puts the magnetic metals Cr, Fe and Co too low in energy beside many of their compounds, so one that has been made can seem unstable, most of all where that element is among its competing phases.", "r²SCAN can give a metal moments that are too large, or that the real one lacks, and can choose the wrong order."], "structure": {"cell": {"a": 4.942}, "sites": [["Y", "1a", 0, 0, 0], ["Sc", "3c", 0, 0.5, 0.5], ["Fe", "1b", 0.5, 0.5, 0.5]], "relaxed_in": "r²SCAN", "starting_structure": "a calculated one from the Alexandria database"}, "values": {"anisotropy_constant_MJ_per_m3": null, "orbital_moments_μB": {"spins along a": {"Y": -0.002, "Fe": 0.023}}}, "ground_state": {"method": "r²SCAN", "program": "dft", "energy_above_hull_meV_per_atom": 168, "magnetic_order": "ferrimagnetic"}, "notes_on_the_results": {"notes": ["Spin–orbit coupling is added to the collinear state by second variation. In r²SCAN the spin moments within atomic spheres are Y 0.10, Sc 0.14, Fe −1.00 μB.", "The crystal and its order are cubic, so to second order in the coupling no direction is favoured. The fourth-order constant that is left isn't calculated. In a metal it is usually some hundredths of a MJ/m³, but can be much more where an atom has a large orbital moment."]}, "run_times": {"this_property": ["r²SCAN single point with force-theorem magnetic anisotropy (5 atoms, 500 k-points, spin-polarised): 65 s on 4 vCPUs (Intel Xeon)."]}}